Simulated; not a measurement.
{"formula": "MgAuGa", "space_group": "F-43m", "property": "plasma frequency and Fermi velocity", "method": {"name": "r²SCAN", "program": "The DFT code and BoltzTraP2 26.3.1", "known_error": "In our tests on 28 metals, its plasma frequencies missed the measured ones by 13% in the median and were mostly too high, most of all in the magnets Fe and FeSn, at 1.7 and 2.6 times the measured."}, "notes": ["BoltzTraP2 interpolated the bands from 120 irreducible k-points. The sums over the Fermi surface are at 300 K, without spin–orbit coupling. The plasma frequency is Drude's, unscreened. All electrons are taken to have one mean free path λ, which isn't calculated. Correlations that make electrons heavier are left out."], "structure": {"cell": {"a": 6.196}, "sites": [["Mg", "4a", 0, 0, 0], ["Au", "4c", 0.25, 0.25, 0.25], ["Ga", "4b", 0.5, 0.5, 0.5]], "relaxed_in": "r²SCAN", "starting_structure": "a calculated one from the Alexandria database"}, "values": {"plasma_frequency_eV": 7.73, "rms_fermi_velocity_1e5_m_per_s": 11.0, "resistivity_times_mean_free_path_1e-16_ohm_m2": 9.32}, "ground_state": {"method": "r²SCAN", "program": "dft", "energy_above_hull_meV_per_atom": 21, "magnetic_order": "none"}, "notes_on_the_results": {"notes": ["On their own k-mesh, these sums have 0.38 states per eV and atom at the Fermi level.", "The remaining notes are on the crystal's structure and ground state.", "The crystal lies 21 meV per atom above another structure of this formula, a measured one (COD 2019455) in space group P-62m."]}, "run_times": {"this_property": ["r²SCAN single point with band energies, 3 runs (3 atoms, 9×9×9 k-mesh): from 4 s (bands at 56 k-points) to 10 s (bands at 320 k-points) on 4 vCPUs (AMD EPYC), summing to 19 s.", "BoltzTraP2, band interpolation and Boltzmann transport, 2 runs (3 atoms, 3 bands): 7 s (120 irreducible k-points) and 13 s (56 irreducible k-points) on 4 vCPUs (AMD EPYC).", "Together these used 2.6 vCPU-minutes."]}}